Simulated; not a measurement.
{"formula": "Ba2BiSbO6", "space_group": "C2/m", "property": "point defect", "of": {"defect": "K on Ba's site"}, "method": {"name": "r²SCAN supercell at one k-point, searched from several starting structures in PBEsol, corrected for its size, and set against HSE06's band edges", "program": "VASP 6.6.1, with our DFT code for the band edges and the permittivity, and pydefect 0.10.1 for the correction", "known_error": "Twenty-four acceptors' levels were 0.26 eV from measured ones on average, and mostly too deep; formation energies were 0.5 eV off for Schottky and Frenkel pairs, nearly all in halides, and a like calculation of neutral oxygen vacancies was 0.8 eV off."}, "notes": ["Charges from +1 to −1 were calculated, in a supercell of 60 atoms whose images lie 10.5 Å apart. There, at one mean-value k-point, away from Γ, VASP relaxed eight defect structures with PBEsol, and then, with r²SCAN, the best at each charge that the defect held. A relaxation stops, often at its first step in the second functional, once it is predicted to gain under 4 meV more in the first or 8 meV in the second, and that gain is counted. One that runs out of steps may have up to 50 meV left. The size correction (after Kumagai and Oba) uses a static permittivity of 28 to 32 by axis.", "The band edges are HSE06's, by our DFT code, 2.8 eV apart. Aligned by the mean electrostatic potential, HSE06's valence-band top lies 0.41 eV below r²SCAN's, and its conduction-band bottom 0.14 eV above r²SCAN's, whose gap is 2.25 eV with the supercell's settings. These values leave out spin–orbit coupling, which narrows the ground state's gap by 0.26 eV. Unless it is said below, a deep level stays put while those edges move, so its depth changes by that edge's shift.", "Only the nearest neighbours are listed, so longer bonds may be left out.", "The remaining notes are on the crystal's structure and ground state.", "With spin–orbit coupling a gap in r²SCAN is usually too narrow, so it needn't be nearer the real one than the gap without."], "caution": "Some of these results are doubtful; see the notes after them.", "structure": {"cell": {"a": 10.465, "b": 6.041, "c": 6.094, "beta": 125.32}, "sites": [["Ba", "4i", 0.2489, 0, 0.7459], ["Bi", "2a", 0, 0, 0], ["Sb", "2d", 0, 0.5, 0.5], ["O", "4i", 0.2692, 0, 0.2141], ["O", "8j", 0.0294, 0.2666, 0.2999]], "relaxed_in": "r²SCAN", "starting_structure": "a measured one from the Crystallography Open Database"}, "values": {"stable_charges": null, "transition_levels": null, "formation_energy_with_fermi_level_at_valence_band_top_eV": null, "formation_energy_with_fermi_level_in_mid_gap_eV": null}, "ground_state": {"method": "r²SCAN", "program": "our DFT code", "energy_above_hull_meV_per_atom": 0, "magnetic_order": "none"}, "notes_on_the_results": {"notes": ["The defect's levels aren't settled, since at a charge of +1 the whole cell rearranged. Started from the same rearrangement, the perfect supercell gains nothing that matters in PBEsol, so the rearrangement is the defect's own, and reaches too far for this cell.", "The study goes on without counting those runs of the defect, so none of the numbers below is settled. That leaves no calculated state at a charge of +1, though one there may be stable. It may lie far lower, so any formation energy below may be far too high, and any charge beyond those that were calculated is a guess. As the Fermi level rises through the gap, the defect's charge goes from 0 to −1. (0/−1) is shallow: no deeper state of its hole was found, and a hydrogen-like model with a calculated band mass of 0.75 free-electron masses binds it by roughly 0.011 eV.", "At a charge of −1, it has 12 O at 2.85 to 3.36 Å, where Ba had 12 O at 2.74 to 3.37 Å.", "Formation energy, not settled: −0.57 eV with the Fermi level in mid-gap (0.82 eV at the valence-band top and −1.98 eV at the conduction-band bottom), under the conditions of growth that favour the defect most, with chemical potentials, counted from the elements at 0 K, of −2.07 eV for K and −5.24 eV for Ba, in equilibrium with O₂ gas at 1000 K and 1 bar, solid KBiO₂ from the Materials Project and solid KSbO₃ from the Materials Project. Where the energy is below zero, the defect would form until it had moved the Fermi level.", "At a charge of +1 at least one starting structure didn't settle, or rearranged the whole cell, and is left out.", "The remaining notes are on the crystal's structure and ground state.", "Without spin–orbit coupling, a wide gap in r²SCAN of an oxide of Bi is typically within about 10% of the measured edge of absorption."]}, "run_times": {"this_property": ["Our DFT code, r²SCAN single point (10 atoms, 4×4×4 k-mesh): 8 s on 4 vCPUs (AMD EPYC).", "Our DFT code, HSE06 single point with band energies (10 atoms, 4×4×4 k-mesh, bands at 3 k-points): 40 s on 16 vCPUs (AMD EPYC).", "Our DFT code, r²SCAN single point with band energies (10 atoms, 5×5×5 k-mesh, bands at 4 k-points): 10 s on 4 vCPUs (AMD EPYC).", "Our DFT code, r²SCAN DFPT Γ-point phonons, permittivity and Born charges with their ground state (10 atoms, 4×4×4 k-mesh, further k-points of its own for the field's response): 22 s on 16 vCPUs (AMD EPYC).", "pydefect, finite-size charge corrections, 12 runs: 2 to 4 s each on 4 vCPUs, summing to 29 s.", "Its runs, timed or not, include those on the perfect crystal, and any on an element, but not those behind its hull of competing phases."]}}